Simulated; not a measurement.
{"formula": "RaCuFeCmO5", "space_group": "P4mm", "property": "electric field gradients and quadrupole couplings", "method": {"name": "r²SCAN+U (U = 3 eV on Cu and 2.5 eV on Fe)", "program": "dft", "known_error": "In our tests on 74 crystals, none a known magnet or with a U, 83 quadrupole couplings lay typically 10% from the measured ones, but small ones can be far off, and in four salts with nearly degenerate d orbitals Fe's Mössbauer splittings were mostly 1.6 to 3 times too large."}, "notes": ["The gradients are for atoms at rest. Vzz is the tensor's principal value of largest size. A coupling is the size of eQVzz/h, for the isotope's tabulated quadrupole moment Q (Stone, IAEA, INDC(NDS)-0833, 2021). A site's number counts its element's sites in the structure's order.", "Spin–orbit coupling is left out, which can move the gradients at and beside Cm. In our tests it moved some heavy elements' by next to nothing, and Bi's in Bi₂Se₃ by over half.", "We haven't compared a gradient at Ra with measurement, so the known error doesn't cover it.", "The gradients are those of the magnetic state, whose order, uneven filling of the orbitals or slight distortion can give a site a gradient or an asymmetry that the structure's symmetry forbids. Where it makes a site's atoms differ, the largest is given. An NQR line leaves out the hyperfine field of that order, which would split it.", "The remaining notes are on the crystal's structure and ground state.", "Nearly all the compounds of Cm and Ra from which the hull is built are copies of like elements' compounds, so a missing competing phase is likelier than usual.", "The ground state's two gaps alone don't show whether spin–orbit coupling has inverted the bands.", "In our tests on ten oxides and oxychlorides of divalent Cu, the gap in r²SCAN with a U missed measured ones by 0.4 eV on average, and was from 1.0 too narrow to 0.4 too wide.", "With spin–orbit coupling a gap in r²SCAN+U is usually too narrow, unless the bands are inverted, so it needn't be nearer the real one than the gap without.", "r²SCAN+U can choose the wrong magnetic order, or give one to a crystal that really has none.", "Where Cu is beyond divalent, the gap and the moments can be false: r²SCAN with a U gave both to LaCuO₃, whose films are paramagnetic metals (Wang et al., arXiv:2504.07369, 2025)."], "caution": "The crystal's structure or ground state is in some doubt; see the notes after the results.", "values": {"sites": {"Ra": {"Vzz_1e21_V_per_m2": 19.1, "asymmetry": 0.03}, "Cu": {"Vzz_1e21_V_per_m2": -9.94, "asymmetry": 0.0, "Vzz_axis": "along c", "isotope": "63Cu", "quadrupole_coupling_size_MHz": 52.9, "highest_NQR_line_MHz": 26.4}, "Fe": {"Vzz_1e21_V_per_m2": -1.01, "asymmetry": 0.22}, "Cm": {"Vzz_1e21_V_per_m2": null}, "O1": {"Vzz_1e21_V_per_m2": 4.76, "asymmetry": 0.0, "isotope": "17O", "quadrupole_coupling_size_MHz": 2.95, "highest_NQR_line_MHz": 0.885}, "O2": {"Vzz_1e21_V_per_m2": 10.4, "asymmetry": 0.25, "isotope": "17O", "quadrupole_coupling_size_MHz": 6.46, "highest_NQR_line_MHz": 1.91}, "O3": {"Vzz_1e21_V_per_m2": 5.53, "asymmetry": 0.63, "isotope": "17O", "quadrupole_coupling_size_MHz": 3.42, "highest_NQR_line_MHz": 0.963}}}, "structure": {"cell": {"a": 3.934, "c": 7.929}, "sites": [["Ra", "1a", 0, 0, 0], ["Cu", "1b", 0.5, 0.5, 0.2606], ["Fe", "1b", 0.5, 0.5, 0.7213], ["Cm", "1a", 0, 0, 0.4748], ["O", "1b", 0.5, 0.5, 0.9539], ["O", "2c", 0.5, 0, 0.2856], ["O", "2c", 0.5, 0, 0.6602]], "relaxed_in": "r²SCAN+U (U = 3 eV on Cu and 2.5 eV on Fe)", "starting_structure": "a guess, made by putting other elements into another crystal's structure, with its cell estimated from like compounds, by learned potentials and a fit to DFT's volumes"}, "ground_state": {"method": "r²SCAN+U", "program": "dft", "energy_above_hull_meV_per_atom": 0, "magnetic_order": "antiferromagnetic"}, "notes_on_the_results": {"notes": ["In 10²¹ V/m², Vzz comes out as −14.5 (asymmetry 0.04) at Cm. That isn't given as a value, since the f shell may be partly filled, and this calculation can't be relied on for which of its orbitals are filled.", "By Löwdin's projections, Cu's d orbitals hold 9.33 electrons, and dxy + dx²−y² − (dxz + dyz)/2 − dz² is −0.54, with z along the axis of Vzz. These counts move charge from anions to cations, so they compare only between sites with like neighbours, and to about 0.03 electron. A positive imbalance makes Vzz more positive, but uneven p orbitals, which aren't counted, often outweigh it.", "The remaining notes are on the crystal's structure and ground state.", "The electrons with a U may settle in several states, and this is the lowest that a search found in this cell."]}, "run_times": {"this_property": ["r²SCAN+U single point with electric field gradients (18 atoms, 200 k-points, spin-polarised): 51 s on 16 vCPUs (Intel Xeon).", "r²SCAN+U single point (18 atoms, 200 k-points, spin-polarised): 56 s on 16 vCPUs (Intel Xeon).", "Together these used 29 vCPU-minutes."]}}